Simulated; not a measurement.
{"formula": "HfZr2S6", "space_group": "C2/m", "property": "electronic permittivity and Born charges", "method": {"name": "HSE06 perturbation theory, with the ions held, on the structure from r²SCAN+rVV10", "program": "dft", "known_error": "In our tests of HSE06 on 19 crystals without moments, the electronic permittivity was typically 2% from the measured one, and at worst 35% too low."}, "notes": ["The indices and the reflectance, at normal incidence, hold well below the gap and above the vibrations, and the polarisability is by Clausius and Mossotti's relation. A single permittivity is a mean over directions, and the single index and the reflectance follow from the mean electronic permittivity. The principal indices are listed lowest first, and the birefringence is their spread.", "Tensors have x along a and y in the plane of a and b, and a Born tensor is that of the atom at its site's listed position, with a row for each direction of the field. An element's sites are numbered in the structure's order.", "The structure's stability wasn't tested in HSE06.", "The values leave out spin–orbit coupling.", "The remaining notes are on the crystal's structure and ground state.", "The gap in r²SCAN+rVV10 is typically 20 to 30% too narrow, by our tests."], "caution": "Some of these results are doubtful; see the notes after them.", "structure": {"cell": {"a": 13.339, "b": 3.659, "c": 8.639, "beta": 104.42}, "sites": [["Hf", "2a", 0, 0, 0], ["Zr", "4i", 0.3334, 0, 0.6676], ["S", "4i", 0.0283, 0, 0.3019], ["S", "4i", 0.3045, 0, 0.3626], ["S", "4i", 0.364, 0, 0.9728]], "relaxed_in": "r²SCAN+rVV10", "starting_structure": "a calculated one from the Alexandria database"}, "values": {"electronic_permittivity": 7.2, "refractive_index": 2.68, "principal_refractive_indices": [2.171, 2.906, 2.907], "birefringence": 0.736, "reflectance_below_the_gap": 0.209, "electronic_polarisability_Å3_per_formula_unit": 32.9, "electronic_permittivity_tensor": [[5.56, 0, 1.56], [0, 8.44, 0], [1.56, 0, 7.61]], "born_charges_e": [{"site": "Hf", "mean": 4.88, "tensor": [[2.93, 0, 1.9], [0, 6.32, 0], [1.91, 0, 5.38]]}, {"site": "Zr", "mean": 5.1, "tensor": [[3.04, 0, 1.93], [0, 6.67, 0], [1.92, 0, 5.59]]}, {"site": "S1", "mean": -2.52, "tensor": [[-1.51, 0, -0.96], [0, -3.31, 0], [-0.95, 0, -2.74]]}, {"site": "S2", "mean": -2.54, "tensor": [[-1.51, 0, -0.96], [0, -3.34, 0], [-0.96, 0, -2.76]]}, {"site": "S3", "mean": -2.49, "tensor": [[-1.49, 0, -0.95], [0, -3.19, 0], [-0.97, 0, -2.78]]}]}, "ground_state": {"method": "r²SCAN+rVV10", "program": "dft", "energy_above_hull_meV_per_atom": 1, "magnetic_order": "none"}, "notes_on_the_results": {"notes": ["Light that passes straight through the layers has indices of 2.906 and 2.907, which differ by 0.001.", "Where the gap without exact exchange is narrow or closed, as it is here, HSE06's electronic permittivity can be far off."]}, "run_times": {"this_property": ["HSE06 single point (9 atoms, 48 k-points): 18 s on 16 vCPUs (AMD EPYC).", "HSE06 DFPT permittivity and Born charges with their ground state (9 atoms, 48 k-points, further k-points of its own for the field's response): 2.8 min on 32 vCPUs (AMD EPYC).", "Together these used 94 vCPU-minutes."]}}